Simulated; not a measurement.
{"formula": "CuZnPu2O8", "space_group": "Cmmm", "property": "a calculation that gave no result", "of": {"calculation": "a fit to the energies of spin orders", "settings": {"transition": "Néel"}}, "method": {"name": "a fit to the energies of spin orders, for the crystal as relaxed in r²SCAN+U (U = 1 eV on Pu)", "program": "The DFT code for the ground state"}, "notes": ["The remaining notes are on the crystal's structure and ground state.", "r²SCAN+U can choose the wrong magnetic order, or give one to a crystal that really has none."], "caution": "The crystal's structure or ground state is in some doubt; see the notes after the results.", "structure": {"cell": {"a": 6.352, "b": 6.518, "c": 7.065}, "sites": [["Cu", "2a", 0, 0, 0], ["Zn", "2d", 0, 0, 0.5], ["Pu", "4l", 0, 0.5, 0.2492], ["O", "4g", 0.2937, 0, 0], ["O", "4h", 0.2976, 0, 0.5], ["O", "8n", 0, 0.2124, 0.2479]], "relaxed_in": "r²SCAN+U (U = 1 eV on Pu)", "starting_structure": "a calculated one from the Alexandria database"}, "ground_state": {"method": "r²SCAN+U", "program": "dft", "energy_above_hull_meV_per_atom": 143, "magnetic_order": "antiferromagnetic"}, "notes_on_the_results": {"notes": ["The calculation in r²SCAN+U (U = 1 eV on Pu) gave no ordering temperature. The couplings were to be fitted to the energies of collinear orders. 14 runs were made, in cells of up to 24 atoms, of which 3 are left out, for moments that changed their sizes or directions. The k-meshes have 32 to 72 points. The order's distortion, which is averaged out of the structure, is left out of these runs too. It lowers the calculated order, so the model can understate that order's stability and its ordering temperature. That leaves too few to fix the couplings, so there are no values. Spins that turn over or change size with their order don't follow a Heisenberg model.", "The remaining notes are on the crystal's structure and ground state.", "The ground state's moments on plutonium are the spins alone, without the orbital moments that spin–orbit coupling brings. The real moments on plutonium, and their order, may be quite different, or they may vanish.", "An order of the f orbitals strains the crystal by up to 0.9% and shifts atoms by up to 0.09 Å, which is averaged out in the structure that is given.", "The crystal has moments on Cu, which has no U, and in our tests on such compounds the gap in r²SCAN+U was typically a third of HSE06's."]}, "run_times": {"this_calculation": ["r²SCAN+U single point, 14 runs (spin-polarised): from 55 s (12 atoms, 72 k-points) to 2.8 min (24 atoms, 36 k-points) on 4 vCPUs (Intel Xeon), summing to 26 min."]}}